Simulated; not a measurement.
{"formula": "La2NiPdC", "space_group": "P4/mmm", "property": "relaxed structure and formation energy", "method": {"name": "r²SCAN", "program": "dft", "known_error": "On alloys and other crystals with few anions or none in our tests, it missed measured formation enthalpies by 0.05 eV per atom and volumes by 1.5% on average. Its competing phases and elements may have used any of our builds. Put on one zero, their energies agreed within 0.13 meV per atom in nine of ten, but about one magnetic run in fifty ended in another state."}, "notes": ["A learned potential took the relaxation's first steps, and DFT finished it. No distortion of lower symmetry was looked for, except any that an order of spins or orbitals brings, so the crystal may be unstable against one.", "The hull is built from a list of measured and predicted phases of these elements, in the same method. Most of those were relaxed by a learned potential and then loosely by DFT, which in a few left the potential's cell as it was.", "In our tests the cohesive energies of 22 transition metals missed by 0.4 eV per atom on average, and a compound carries its elements' errors in proportion.", "The states at the Fermi level are averaged over about 0.1 eV.", "Our list of phases has no other structure of this formula, so none was compared."], "values": {"formation_energy_eV_per_atom": -0.49, "energy_above_hull_meV_per_atom": 37, "cohesive_energy_eV_per_atom": 5.34, "band_gap_eV": 0.0, "states_at_fermi_level_per_eV_per_atom": 0.44, "unenhanced_sommerfeld_coefficient_mJ_per_K2_per_mol_of_atoms": 1.03, "density_g_per_cm3": 7.36, "volume_Å3_per_atom": 20.52, "magnetic_order": "none", "dimensions_of_bonding": 3, "is_polar": false, "nearest_neighbours_Å": {"Ni–C": 1.81, "La–C": 2.66, "La–Pd": 3.22}, "neighbours": {"La": "2 C at 2.66 Å (180° apart), 4 Ni at 3.22 Å, 4 Pd at 3.22 Å and 6 La (2 at 3.62 and 4 at 3.77 Å)", "Ni": "2 C at 1.81 Å (180° apart) and 8 La at 3.22 Å", "Pd": "8 La at 3.22 Å and 2 Pd at 3.62 Å", "C": "2 Ni at 1.81 Å (180° apart) and 4 La at 2.66 Å [CNi₂La₄ octahedron]"}, "shortest_distances_of_other_pairs_Å": {"Ni–Ni": 3.62, "Ni–Pd": 3.77}, "lowest_mixture_of_other_formulas": [{"formula": "LaPd", "space_group": "Cmcm", "share_of_atoms": 0.4, "formation_energy_eV_per_atom": -0.844, "structure_is_from": "the Materials Project"}, {"formula": "LaNiC2", "space_group": "Amm2", "share_of_atoms": 0.4, "formation_energy_eV_per_atom": -0.342, "structure_is_from": "the Materials Project"}, {"formula": "LaNi", "space_group": "Cmcm", "share_of_atoms": 0.2, "formation_energy_eV_per_atom": -0.264, "structure_is_from": "the Materials Project"}], "energy_above_that_mixture_meV_per_atom": 37}, "structure": {"cell": {"a": 5.325, "c": 3.617}, "sites": [["La", "2e", 0, 0.5, 0.5], ["Ni", "1a", 0, 0, 0], ["Pd", "1c", 0.5, 0.5, 0], ["C", "1b", 0, 0, 0.5]], "relaxed_in": "r²SCAN", "before_relaxation": {"source": "a calculated one from the Alexandria database", "space_group": "P4/mmm", "cell": {"a": 5.319, "c": 3.654}, "sites": [["La", "2e", 0, 0.5, 0.5], ["Ni", "1a", 0, 0, 0], ["Pd", "1c", 0.5, 0.5, 0], ["C", "1b", 0, 0, 0.5]]}}, "notes_on_the_results": {"notes": ["The formation energy is relative to double hcp La, ferromagnetic fcc Ni, fcc Pd (ferromagnetic in r²SCAN, unlike the real metal; the moments lower that metal by about 10 meV per Pd atom) and graphite.", "No lower state came from starting with parallel or opposed spins."]}, "run_times": {"relaxation_and_ground_state": ["The learned potential PET-OMat, first guess at the structure, which DFT may not use (5 atoms): 9 s on 4 vCPUs (AMD EPYC).", "r²SCAN single point, 12 runs: from 6 s (5 atoms, 300 k-points, light settings) to 24 s (10 atoms, 160 k-points, spin-polarised, light settings) on 4 vCPUs (AMD EPYC), summing to 2.4 min.", "r²SCAN relaxation (5 atoms, 350 k-points, 4 steps): 12 s on 4 vCPUs (AMD EPYC).", "r²SCAN single point with band energies (5 atoms, 432 k-points, bands at 213 k-points): 13 s on 4 vCPUs (AMD EPYC).", "Together these used 12 vCPU-minutes."]}}